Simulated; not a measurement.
{"formula": "Ca2HfZrO6", "space_group": "P2_1/c", "property": "point defect", "of": {"defect": "Al on Hf's site"}, "method": {"name": "r²SCAN supercell at one k-point, searched from several starting structures in PBEsol, relaxed in VASP, given its energies by single points in our DFT code, corrected for its size, and set against HSE06's band edges", "program": "VASP 6.6.1 for the supercells' structures, with our DFT code for their energies, our DFT code for the band edges and the permittivity, and pydefect 0.10.1 for the correction", "known_error": "Twenty-four acceptors' levels were 0.26 eV from measured ones on average, and mostly too deep, and localised holes were up to 0.8 eV too deep; formation energies were 0.5 eV off for Schottky and Frenkel pairs, nearly all in halides, and a like calculation of neutral oxygen vacancies was 0.8 eV off. All those tests but the oxygen vacancies' had VASP's energies for the supercells, and not our DFT code's. The cells weren't relaxed again in our DFT code, which would usually change the energies only slightly. A capture's relaxation and emission peak are more sensitive to that."}, "notes": ["Charges from +3 to −1 were calculated, in a supercell of 80 atoms whose images lie 11.1 Å apart. There, at one mean-value k-point, away from Γ, VASP relaxed 18 defect structures with PBEsol, and then, with r²SCAN, the best at each charge that the defect held. A relaxation stops, often at its first step in the second functional, once it is predicted to gain under 4 meV more in the first or 8 meV in the second, and that gain is counted. One that runs out of steps may have up to 50 meV left. The size correction (after Kumagai and Oba) uses a static permittivity of 27 to 45 by axis.", "The remaining notes are on the crystal's structure and ground state.", "The gap in r²SCAN is typically 20 to 30% too narrow, by our tests."], "caution": "Some of these results are doubtful; see the notes after them.", "structure": {"cell": {"a": 5.567, "b": 5.753, "c": 9.737, "beta": 124.85}, "sites": [["Ca", "4e", 0.2367, 0.051, 0.7501], ["Hf", "2a", 0, 0, 0], ["Zr", "2d", 0.5, 0, 0.5], ["O", "4e", 0.1407, 0.2016, 0.4436], ["O", "4e", 0.2449, 0.6998, 0.444], ["O", "4e", 0.3549, 0.0401, 0.2489]], "relaxed_in": "r²SCAN", "starting_structure": "a calculated one from the Alexandria database"}, "values": {"host_band_gap_eV": 5.86, "stable_charges": null, "transition_levels": [{"charges": "+2/0", "above_valence_band_eV": null, "below_conduction_band_eV": null}, {"charges": "0/-1", "above_valence_band_eV": null, "below_conduction_band_eV": null}], "formation_energy_with_fermi_level_at_valence_band_top_eV": {"+2": null, "+1": null, "0": 1.96, "-1": 3.11}, "formation_energy_with_fermi_level_in_mid_gap_eV": 0.18, "growth_for_these_energies": {"favours_the_defect": "most", "chemical_potentials_from_elements_at_0_K_eV": {"Al": -6.75, "Hf": -9.58}, "in_equilibrium_with": ["O₂ gas at 1000 K and 1 bar", "solid CaHfO₃ from the Materials Project", "solid CaZrO₃ from the Materials Project", "solid Ca₅Al₆O₁₄ from the Materials Project", "solid Ca₂ZrO₄ (structure by analogy)"]}, "unpaired_electrons": {"+2": null, "0": 1, "-1": 0}, "capture_of_a_carrier": {"charge_before": 0, "captures": "electron", "zero_phonon_line_eV": 4.71, "relaxation_energy_eV": 1.33, "mean_phonon_energy_meV": 59, "huang_rhys_factor": 22.6, "classical_barrier_to_nonradiative_capture_eV": 2.13, "emission_peak_if_radiative_eV": 3.38, "emission_width_at_300_K_eV": 0.73}}, "ground_state": {"method": "r²SCAN", "program": "our DFT code", "energy_above_hull_meV_per_atom": 0, "magnetic_order": "none"}, "notes_on_the_results": {"notes": ["Aligned by the mean electrostatic potential, HSE06's valence-band top lies 0.73 eV below r²SCAN's, and its conduction-band bottom 0.33 eV above r²SCAN's, whose gap is 4.79 eV with the supercell's settings. These values leave out spin–orbit coupling, which narrows the ground state's gap by 0.03 eV. Unless it is said below, a deep level stays put while those edges move, so its depth changes by that edge's shift.", "The formation energies and levels are from single points in our DFT code with r²SCAN, at the same k-point, on the structures that VASP relaxed: the perfect cell's and the defect's at charges of +3, +2, +1, 0 and −1, and also as the trapped hole distorts it. The elements' energies are our DFT code's too, as the chemical potentials are. The structures, the spins, the orbitals that decide which states count and the relaxation that follows a capture are VASP's. So are r²SCAN's own gap and band edges above, and the energy by which the perfect crystal traps a carrier, which therefore compares only roughly with the energies here.", "The level (+2/0) isn't settled, since if the localised hole comes out too deep, it comes out too near the valence band. At the level (0/−1) the hole is localised on a pair of O that were 2.78 Å apart. Its energy is taken from the orbital that it empties, in the distorted cell with that orbital filled, since r²SCAN would spread it out, and moves with the valence-band top from r²SCAN to HSE06.", "At a charge of −1, it has 6 O at 1.98 Å, where Hf had 6 O at 2.08 Å. At a charge of +2, with one unpaired electron and 44% of the atoms' spin on two O, it has 6 O at 1.81 to 2.01 Å, where Hf had 6 O at 2.08 Å, and lies 0.3 Å off the site, and one O atom has moved 0.8 Å off its site, and two O have formed a bond of 1.50 Å. At a charge of 0 the defect has the localised hole. It is shared by two O, which close from 2.78 to 2.47 Å and hold 56% and 28% of its orbital.", "At a charge of 0 the defect can capture an electron from the conduction-band bottom, which frees 4.71 eV. The atoms then move, by 2.2 amu^½ Å in mass-weighted distance, and give 1.33 eV to phonons, so the emission peaks at 3.38 eV. Of that relaxation, 0.41 eV is the correction for the cell's size, mostly for the ions' polarisation beyond it. The motion and its forces are only those within the cell. By the forces that set off that motion, the phonons' mean energy is 59 meV, and so the Huang–Rhys factor is 23. That makes the band 0.66 eV wide at half its height in the cold, and 0.73 eV at 300 K. The two states' parabolas cross 2.1 eV up, which is the classical barrier to capture without light. Any error in HSE06's gap passes into these energies. Stiff modes rule the phonons' mean energy, so the Huang–Rhys factor is a lower bound. The electron is taken from its band's edge, though by this method it first traps itself in this crystal, by 0.20 eV, which would lower the zero-phonon line by as much. In our tests in GaN, this method's emission peaks were 0.15 to 0.9 eV too low.", "A state at a charge of +3 isn't counted, since this method can't put a further, loosely held hole on the same footing as the trapped first one.", "By this method a hole also traps itself in the perfect crystal, by 0.66 eV, so no more than the rest of its depth binds it to the defect.", "O₂ is taken as no richer than at 1000 K and 1 bar, and all else is at 0 K. With the Fermi level less than 2.75 eV below the conduction-band bottom its energy is below zero, so it would form until it had pushed the Fermi level back.", "Only the nearest neighbours are listed, so longer bonds may be left out. HSE06 often makes so wide a gap too narrow, by a few tenths of an eV or, in the widest, by over 2 eV, so levels may lie further from one edge or both than is given, and one just inside the true gap may be missed. The edges' error also passes into the formation energies of charged states, and of those with a shallow or localised carrier.", "With two or more holes, this defect may have a lower structure than the search found, since two O atoms can then bond, and not every pair was tried. So the values that this is likeliest to change aren't given, and the others are for the structures that were found."]}, "run_times": {"this_property": ["Our DFT code, r²SCAN single point (20 atoms, 36 k-points): 16 s on 4 vCPUs (Intel Xeon).", "Our DFT code, HSE06 single point with band energies (20 atoms, 24 k-points, bands at 3 k-points): 71 s on 16 vCPUs (AMD EPYC).", "Our DFT code, r²SCAN single point with band energies (20 atoms, 72 k-points, bands at 4 k-points): 28 s on 4 vCPUs (Intel Xeon).", "Our DFT code, r²SCAN DFPT Γ-point phonons, permittivity and Born charges with their ground state (20 atoms, 36 k-points, further k-points of its own for the field's response): 61 s on 16 vCPUs (AMD EPYC).", "pydefect, finite-size charge corrections, 27 runs: 2 to 3 s each on 4 vCPUs (AMD EPYC), summing to 61 s.", "Our DFT code, r²SCAN single point, 7 runs (80 atoms, 1 k-point): from 31 s to 77 s (both of those: charged cell) on 4 vCPUs (Intel Xeon), summing to 6.4 min.", "Our DFT code, r²SCAN single point with band energies (20 atoms, 72 k-points, bands at 14 k-points): 27 s on 4 vCPUs (Intel Xeon).", "Its runs, timed or not, include those on the perfect crystal, and any on an element, but not those behind its hull of competing phases."]}}